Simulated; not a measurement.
{"material": "amorphous Al₂Sn₂O₇ on AlGaAs₂", "family": "amorphous insulators on silicon, germanium and other cubic channels", "design": {"channel": "AlGaAs2", "host": "Sn", "guest": "Al", "share": 0.5, "nitrogen": 0}, "what": "one periodic stack of amorphous Al₂Sn₂O₇ and AlGaAs₂(001), with two interfaces", "formula": "Al50Ga24Sn26As40O103", "method": "A stack is periodic, with two abrupt interfaces on AlGaAs₂(001), and has no native oxide, interlayer, hydrogen or fixed charge. Both of the channel's faces end in Al and Ga. The insulator has just enough extra anions to take the electrons of the faces' cut bonds. The channel is an unstrained, ordered cell of eight atoms, and not a random alloy. The insulator was melted and quenched between the faces by the learned potential PET-MAD, with every mass set to 25 u, under restraints that keep the channel whole, its back bonds free of anions, the anions apart and the film unpolarised. Then r²SCAN relaxed it for up to about eight steps at one k-point, with the channel's inner planes held, and lined up the two sides by the potentials at their atoms. The insulator's edges are medians over 6 cells of the glass alone, which PET-MAD quenched and r²SCAN relaxed. They are from PBE0 with 1/ε∞ of exact exchange, in one snapshot of PET-MAD's zero-point and 300 K vibrations. The channel's edges are HSE06's at r²SCAN's lattice, with the valence edge raised as spin–orbit coupling raises r²SCAN's. The code is our DFT code, but for the channel's lattice and spin–orbit shift and the glass's ε∞, which are VASP's.", "check_against_measurements": {"summary": "This method failed its check, against internal photoemission from one group on 12 channels and photoemission from seven groups on silicon. Between channels, a change in the insulator's conduction edge over the channel's valence edge was 0.68 eV off (root mean square), where 0.5 was allowed and predicting no change gives 0.70. A change of insulator was 0.69 eV off for electrons, against 0.64, and 0.87 for holes, against 0.92. Without silica, both were about twice as far off as predicting no change. Against internal photoemission, the conduction edges of insulators other than silica lay 0.5 eV too low on silicon, on average, and 0.5 eV too high on germanium. Barriers for holes were 0.7 eV too high on average, and Al₂O₃'s and HfO₂'s on silicon 0.9 to 2.3 eV too high. Nine of the alloy channels weren't compared, SiGe among them. The channel's gap, which the barrier for electrons subtracts, is unchecked, as are the density, the permittivity and the bonds.", "properties": {}}, "caveats": ["The potential feels no long-range field, and it sets where the ions near the interface end up, and so the interface's dipole. Melting eight pairs again in r²SCAN moved their mean barriers by up to 0.7 eV, and the standard errors leave that out.", "A stack has a gap if r²SCAN gives it over 0.3 eV at its one k-point. The others are averaged in, and the mean is unsound if they are the majority.", "By our own rule, a cell is partly crystallised if its cations' strongest Bragg peak is over half a perfect crystal's. Glassy ones have 0.15 to 0.4 of it, and some lie between.", "The hybrid's gaps of these glasses can miss those of real films by about 2 eV either way. Silica's is 9.9 eV against a measured 8.9 (Afanas'ev and Stesmans, 2000)."], "this_stack": {"electron_barrier_ev": null, "hole_barrier_ev": null, "r2scan_gap_at_one_k_point_ev": 0.158}, "mean_of_all_stacks": {"electron_barrier_ev": null, "hole_barrier_ev": null, "percent_with_a_gap": 0.0}, "partly_crystallised": false, "strongest_bragg_peak_of_the_cations": 0.165, "mean_atom_of_the_channel_faces": {"bonds_to_insulator_anions": 2.125, "bonds_to_insulator_cations": 0.25, "bonds_along_the_face": 0.0, "share_with_under_four_bonds": 0.062}, "largest_force_left_ev_angstrom": 0.503, "quench_ps": 14.4, "structure_from_learned_potential": {"lattice_angstrom": [[11.347, 0.0, 0.0], [0.0, 11.347, 0.0], [0.0, 0.0, 30.866]], "sites_fractional": [["Al", 0.9729, 0.9904, 0.4652], ["Ga", 0.2658, 0.2891, 0.4488], ["Al", 0.9932, 0.5107, 0.4743], ["Ga", 0.2287, 0.7187, 0.4757], ["Al", 0.4777, 0.0549, 0.4731], ["Ga", 0.7285, 0.2332, 0.4537], ["Al", 0.4906, 0.4727, 0.4636], ["Ga", 0.7511, 0.8001, 0.46], ["As", 0.1143, 0.3982, 0.4115], ["As", 0.3686, 0.1304, 0.4117], ["As", 0.1209, 0.8681, 0.4229], ["As", 0.3766, 0.6249, 0.4215], ["As", 0.6227, 0.3785, 0.411], ["As", 0.8767, 0.1244, 0.4119], ["As", 0.614, 0.8939, 0.4112], ["As", 0.8684, 0.6313, 0.4215], ["Al", 0.0039, 0.2545, 0.3684], ["Ga", 0.2435, 0.9922, 0.3714], ["Al", 0.9995, 0.7478, 0.3722], ["Ga", 0.2542, 0.5073, 0.3689], ["Al", 0.4994, 0.2493, 0.3666], ["Ga", 0.7501, 0.0001, 0.3666], ["Al", 0.5002, 0.7506, 0.371], ["Ga", 0.7543, 0.5072, 0.3697], ["As", 0.1246, 0.125, 0.3217], ["As", 0.3754, 0.375, 0.3217], ["As", 0.1246, 0.625, 0.3217], ["As", 0.3754, 0.875, 0.3217], ["As", 0.6246, 0.125, 0.3217], ["As", 0.8754, 0.375, 0.3217], ["As", 0.6246, 0.625, 0.3217], ["As", 0.8754, 0.875, 0.3217], ["Al", 0.0, 0.0, 0.2757], ["Ga", 0.25, 0.25, 0.2757], ["Al", 0.0, 0.5, 0.2757], ["Ga", 0.25, 0.75, 0.2757], ["Al", 0.5, 0.0, 0.2757], ["Ga", 0.75, 0.25, 0.2757], ["Al", 0.5, 0.5, 0.2757], ["Ga", 0.75, 0.75, 0.2757], ["As", 0.1246, 0.375, 0.2298], ["As", 0.3754, 0.125, 0.2298], ["As", 0.1246, 0.875, 0.2298], ["As", 0.3754, 0.625, 0.2298], ["As", 0.6246, 0.375, 0.2298], ["As", 0.8754, 0.125, 0.2298], ["As", 0.6246, 0.875, 0.2298], ["As", 0.8754, 0.625, 0.2298], ["Al", 0.0, 0.25, 0.1838], ["Ga", 0.25, 0.0, 0.1838], ["Al", 0.0, 0.75, 0.1838], ["Ga", 0.25, 0.5, 0.1838], ["Al", 0.5, 0.25, 0.1838], ["Ga", 0.75, 0.0, 0.1838], ["Al", 0.5, 0.75, 0.1838], ["Ga", 0.75, 0.5, 0.1838], ["As", 0.1246, 0.125, 0.1379], ["As", 0.3754, 0.375, 0.1379], ["As", 0.1246, 0.625, 0.1379], ["As", 0.3754, 0.875, 0.1379], ["As", 0.6246, 0.125, 0.1379], ["As", 0.8754, 0.375, 0.1379], ["As", 0.6246, 0.625, 0.1379], ["As", 0.8754, 0.875, 0.1379], ["Al", 0.998, 0.0015, 0.0896], ["Ga", 0.2523, 0.2463, 0.0934], ["Al", 0.9961, 0.5046, 0.0879], ["Ga", 0.2585, 0.7427, 0.0905], ["Al", 0.5049, 0.993, 0.0901], ["Ga", 0.7524, 0.2552, 0.089], ["Al", 0.5023, 0.5008, 0.0922], ["Ga", 0.7484, 0.7556, 0.089], ["As", 0.1369, 0.3746, 0.0477], ["As", 0.3765, 0.1237, 0.0479], ["As", 0.1315, 0.8702, 0.049], ["As", 0.3878, 0.6201, 0.0431], ["As", 0.6211, 0.3815, 0.0454], ["As", 0.8782, 0.1335, 0.0422], ["As", 0.6204, 0.8688, 0.0421], ["As", 0.8691, 0.6344, 0.0387], ["Al", 0.029, 0.2465, 0.9988], ["Ga", 0.2311, 0.018, 0.0045], ["Al", 0.9999, 0.7782, 0.9961], ["Ga", 0.2998, 0.4526, 0.0012], ["Al", 0.5033, 0.2409, 0.9997], ["Ga", 0.7166, 0.0334, 0.001], ["Al", 0.4862, 0.7272, 0.9799], ["Ga", 0.7022, 0.5351, 0.9953], ["O", 0.1058, 0.0748, 0.6356], ["O", 0.6759, 0.7958, 0.516], ["Al", 0.0632, 0.2325, 0.5116], ["O", 0.213, 0.2673, 0.9075], ["O", 0.4111, 0.3455, 0.9731], ["Al", 0.586, 0.5225, 0.9074], ["Sn", 0.2348, 0.8174, 0.7325], ["Al", 0.9114, 0.9637, 0.9338], ["O", 0.1751, 0.5893, 0.882], ["O", 0.432, 0.1579, 0.9139], ["O", 0.3317, 0.8043, 0.7887], ["Sn", 0.2762, 0.4677, 0.733], ["Al", 0.2508, 0.9006, 0.8228], ["Al", 0.5192, 0.7685, 0.7118], ["Al", 0.6587, 0.6733, 0.6254], ["O", 0.9877, 0.3658, 0.497], ["O", 0.8685, 0.3415, 0.7234], ["Sn", 0.1225, 0.4459, 0.6447], ["O", 0.8271, 0.2849, 0.891], ["O", 0.4852, 0.9229, 0.7259], ["Al", 0.4451, 0.0941, 0.8601], ["O", 0.4715, 0.87, 0.5747], ["Sn", 0.1156, 0.4215, 0.9086], ["O", 0.1286, 0.1391, 0.9802], ["O", 0.4225, 0.2525, 0.839], ["O", 0.9353, 0.7761, 0.5695], ["Sn", 0.6203, 0.164, 0.5391], ["Al", 0.5475, 0.9474, 0.7784], ["O", 0.2394, 0.9019, 0.6056], ["O", 0.8081, 0.0023, 0.8455], ["Al", 0.7571, 0.6932, 0.7465], ["O", 0.6829, 0.2199, 0.8123], ["O", 0.1226, 0.1695, 0.7338], ["O", 0.1113, 0.6069, 0.4898], ["Sn", 0.6668, 0.4317, 0.5563], ["O", 0.2304, 0.3398, 0.6768], ["Sn", 0.3622, 0.293, 0.5428], ["Sn", 0.8169, 0.343, 0.662], ["Sn", 0.0474, 0.0154, 0.7453], ["O", 0.3279, 0.534, 0.79], ["O", 0.3155, 0.9951, 0.861], ["Sn", 0.3839, 0.8845, 0.9113], ["O", 0.8069, 0.1795, 0.638], ["Sn", 0.1582, 0.2566, 0.8008], ["O", 0.7568, 0.9899, 0.9424], ["O", 0.5533, 0.8209, 0.8119], ["Sn", 0.8034, 0.883, 0.556], ["Sn", 0.0529, 0.7191, 0.8918], ["Al", 0.5809, 0.9455, 0.609], ["O", 0.5901, 0.371, 0.8878], ["Sn", 0.979, 0.9578, 0.8456], ["O", 0.4457, 0.1375, 0.523], ["Al", 0.3707, 0.6244, 0.6607], ["O", 0.5764, 0.6091, 0.9608], ["Sn", 0.7679, 0.9451, 0.6999], ["O", 0.7268, 0.5434, 0.7408], ["O", 0.6753, 0.0185, 0.5679], ["O", 0.1198, 0.4001, 0.7538], ["O", 0.3286, 0.096, 0.6861], ["O", 0.7886, 0.6189, 0.6468], ["O", 0.7678, 0.4468, 0.8308], ["O", 0.9335, 0.9948, 0.5869], ["Al", 0.5196, 0.8178, 0.5223], ["O", 0.5241, 0.8638, 0.9543], ["O", 0.2242, 0.5674, 0.6758], ["O", 0.9196, 0.5527, 0.5263], ["O", 0.544, 0.6673, 0.6658], ["O", 0.8952, 0.8692, 0.6615], ["O", 0.0321, 0.0922, 0.498], ["O", 0.4213, 0.505, 0.902], ["Sn", 0.933, 0.6875, 0.6679], ["Al", 0.1673, 0.1139, 0.9239], ["O", 0.693, 0.9859, 0.7616], ["Sn", 0.2922, 0.0677, 0.6219], ["O", 0.1141, 0.9062, 0.6962], ["O", 0.2768, 0.2148, 0.5911], ["O", 0.3686, 0.7303, 0.8706], ["Al", 0.4465, 0.5765, 0.5616], ["O", 0.261, 0.9893, 0.9445], ["Al", 0.6415, 0.9103, 0.9163], ["O", 0.4853, 0.0698, 0.8034], ["O", 0.5275, 0.6519, 0.7532], ["O", 0.8626, 0.9022, 0.4903], ["O", 0.2144, 0.256, 0.5052], ["O", 0.3356, 0.2925, 0.7504], ["O", 0.6358, 0.9926, 0.6637], ["Sn", 0.9641, 0.1605, 0.6123], ["O", 0.6876, 0.7799, 0.8937], ["O", 0.0661, 0.7047, 0.9542], ["O", 0.6133, 0.1472, 0.9871], ["O", 0.9812, 0.875, 0.7858], ["O", 0.5818, 0.5958, 0.8458], ["O", 0.9514, 0.5108, 0.9018], ["O", 0.9943, 0.3192, 0.6448], ["Al", 0.9493, 0.4125, 0.555], ["O", 0.5611, 0.5087, 0.512], ["O", 0.0737, 0.7233, 0.63], ["O", 0.6285, 0.11, 0.4757], ["O", 0.6857, 0.8191, 0.6052], ["Al", 0.6683, 0.5275, 0.7974], ["O", 0.5938, 0.5726, 0.5878], ["O", 0.2011, 0.9654, 0.7738], ["O", 0.9449, 0.915, 0.9846], ["O", 0.8998, 0.7289, 0.7303], ["Sn", 0.5826, 0.4905, 0.7107], ["O", 0.7312, 0.2899, 0.5135], ["Sn", 0.5007, 0.2431, 0.7784], ["O", 0.347, 0.7297, 0.9504], ["O", 0.8801, 0.0598, 0.7278], ["O", 0.2315, 0.4988, 0.9501], ["Al", 0.9786, 0.4434, 0.7335], ["O", 0.4666, 0.044, 0.6286], ["O", 0.4191, 0.6995, 0.5272], ["Al", 0.862, 0.3947, 0.9264], ["Al", 0.3093, 0.6145, 0.9118], ["Al", 0.3291, 0.7896, 0.5744], ["Al", 0.998, 0.7109, 0.7772], ["O", 0.1327, 0.8545, 0.8561], ["Al", 0.7115, 0.3146, 0.8576], ["Sn", 0.0542, 0.6585, 0.5526], ["O", 0.9786, 0.6737, 0.8356], ["O", 0.9891, 0.3431, 0.956], ["Sn", 0.0561, 0.9011, 0.6268], ["O", 0.4182, 0.4931, 0.6923], ["O", 0.5298, 0.9729, 0.8839], ["Sn", 0.8, 0.0985, 0.792], ["O", 0.0065, 0.2619, 0.5636], ["O", 0.9854, 0.1068, 0.8029], ["O", 0.1345, 0.6907, 0.7527], ["O", 0.3957, 0.3585, 0.4778], ["O", 0.3628, 0.6601, 0.6054], ["O", 0.0626, 0.3812, 0.8457], ["Sn", 0.4274, 0.6684, 0.8097], ["O", 0.7508, 0.6802, 0.8028], ["O", 0.8168, 0.4064, 0.5883], ["O", 0.4572, 0.91, 0.4849], ["O", 0.6814, 0.7935, 0.7144], ["O", 0.737, 0.4774, 0.9406], ["O", 0.3551, 0.4541, 0.5641], ["O", 0.9945, 0.5232, 0.6836], ["O", 0.5669, 0.414, 0.7725], ["O", 0.6538, 0.3998, 0.6635], ["O", 0.546, 0.1729, 0.7223], ["Sn", 0.9369, 0.5004, 0.835], ["Al", 0.6599, 0.7447, 0.8419], ["Sn", 0.4118, 0.3236, 0.9021], ["O", 0.5517, 0.3005, 0.5714], ["Al", 0.2523, 0.2146, 0.7088], ["O", 0.0273, 0.0544, 0.9045], ["O", 0.9475, 0.5466, 0.7737], ["O", 0.0687, 0.4978, 0.5851], ["Al", 0.4949, 0.0576, 0.6889], ["O", 0.202, 0.7594, 0.538], ["O", 0.9287, 0.848, 0.8956], ["O", 0.361, 0.7528, 0.6953]]}, "structure_after_r2scan": {"lattice_angstrom": [[11.347, 0.0, 0.0], [0.0, 11.347, 0.0], [0.0, 0.0, 30.866]], "sites_fractional": [["Al", 0.9702, 0.9845, 0.4647], ["Ga", 0.2662, 0.2798, 0.4479], ["Al", 0.9918, 0.5002, 0.4736], ["Ga", 0.2202, 0.7124, 0.4737], ["Al", 0.4815, 0.0486, 0.4699], ["Ga", 0.7297, 0.2333, 0.4522], ["Al", 0.4885, 0.465, 0.4623], ["Ga", 0.7572, 0.7849, 0.4619], ["As", 0.1159, 0.3912, 0.4113], ["As", 0.3688, 0.1234, 0.4093], ["As", 0.1188, 0.8643, 0.4229], ["As", 0.3712, 0.6193, 0.4223], ["As", 0.6236, 0.377, 0.4104], ["As", 0.8771, 0.1225, 0.4126], ["As", 0.6264, 0.8711, 0.4094], ["As", 0.8692, 0.625, 0.4203], ["Al", 0.002, 0.252, 0.3678], ["Ga", 0.2394, 0.9885, 0.37], ["Al", 0.9989, 0.7465, 0.3716], ["Ga", 0.2527, 0.5047, 0.3683], ["Al", 0.4994, 0.249, 0.3662], ["Ga", 0.7488, 0.0042, 0.3669], ["Al", 0.4894, 0.743, 0.3706], ["Ga", 0.7528, 0.5046, 0.3683], ["As", 0.1246, 0.125, 0.3217], ["As", 0.3754, 0.375, 0.3217], ["As", 0.1246, 0.625, 0.3217], ["As", 0.3754, 0.875, 0.3217], ["As", 0.6246, 0.125, 0.3217], ["As", 0.8754, 0.375, 0.3217], ["As", 0.6246, 0.625, 0.3217], ["As", 0.8754, 0.875, 0.3217], ["Al", 0.0, 0.0, 0.2757], ["Ga", 0.25, 0.25, 0.2757], ["Al", 0.0, 0.5, 0.2757], ["Ga", 0.25, 0.75, 0.2757], ["Al", 0.5, 0.0, 0.2757], ["Ga", 0.75, 0.25, 0.2757], ["Al", 0.5, 0.5, 0.2757], ["Ga", 0.75, 0.75, 0.2757], ["As", 0.1246, 0.375, 0.2298], ["As", 0.3754, 0.125, 0.2298], ["As", 0.1246, 0.875, 0.2298], ["As", 0.3754, 0.625, 0.2298], ["As", 0.6246, 0.375, 0.2298], ["As", 0.8754, 0.125, 0.2298], ["As", 0.6246, 0.875, 0.2298], ["As", 0.8754, 0.625, 0.2298], ["Al", 0.0, 0.25, 0.1838], ["Ga", 0.25, 0.0, 0.1838], ["Al", 0.0, 0.75, 0.1838], ["Ga", 0.25, 0.5, 0.1838], ["Al", 0.5, 0.25, 0.1838], ["Ga", 0.75, 0.0, 0.1838], ["Al", 0.5, 0.75, 0.1838], ["Ga", 0.75, 0.5, 0.1838], ["As", 0.1246, 0.125, 0.1379], ["As", 0.3754, 0.375, 0.1379], ["As", 0.1246, 0.625, 0.1379], ["As", 0.3754, 0.875, 0.1379], ["As", 0.6246, 0.125, 0.1379], ["As", 0.8754, 0.375, 0.1379], ["As", 0.6246, 0.625, 0.1379], ["As", 0.8754, 0.875, 0.1379], ["Al", 0.9989, 0.0007, 0.0893], ["Ga", 0.254, 0.2449, 0.093], ["Al", 0.996, 0.5027, 0.0886], ["Ga", 0.2568, 0.7446, 0.0925], ["Al", 0.5047, 0.9932, 0.0893], ["Ga", 0.7576, 0.2476, 0.0906], ["Al", 0.4999, 0.5009, 0.0933], ["Ga", 0.7482, 0.7545, 0.0895], ["As", 0.1309, 0.3679, 0.0474], ["As", 0.3769, 0.1241, 0.0451], ["As", 0.1319, 0.8679, 0.0488], ["As", 0.3875, 0.6269, 0.0441], ["As", 0.6208, 0.3729, 0.0509], ["As", 0.88, 0.1286, 0.0399], ["As", 0.62, 0.8656, 0.041], ["As", 0.8728, 0.6333, 0.0395], ["Al", 0.0398, 0.2329, 0.9958], ["Ga", 0.236, 0.0063, 0.0025], ["Al", 0.0032, 0.7741, 0.9958], ["Ga", 0.2751, 0.478, 0.0064], ["Al", 0.5169, 0.2406, 0.0006], ["Ga", 0.7173, 0.0264, 0.9985], ["Al", 0.495, 0.7142, 0.9789], ["Ga", 0.7118, 0.5199, 0.0036], ["O", 0.1003, 0.0663, 0.6333], ["O", 0.6774, 0.779, 0.5158], ["Al", 0.0621, 0.2236, 0.5111], ["O", 0.2051, 0.2764, 0.9015], ["O", 0.4575, 0.3483, 0.9643], ["Al", 0.5635, 0.4492, 0.9346], ["Sn", 0.2216, 0.8003, 0.7295], ["Al", 0.9201, 0.9618, 0.9334], ["O", 0.1692, 0.5789, 0.8819], ["O", 0.364, 0.138, 0.9083], ["O", 0.3228, 0.7839, 0.7834], ["Sn", 0.2688, 0.4496, 0.7295], ["Al", 0.2465, 0.8754, 0.8202], ["Al", 0.5078, 0.7597, 0.7073], ["Al", 0.6523, 0.666, 0.6233], ["O", 0.9854, 0.3552, 0.4958], ["O", 0.8606, 0.3303, 0.7225], ["Sn", 0.1113, 0.4347, 0.6442], ["O", 0.8218, 0.2741, 0.8885], ["O", 0.4778, 0.9127, 0.7219], ["Al", 0.4297, 0.0774, 0.8559], ["O", 0.4665, 0.8652, 0.5702], ["Sn", 0.1033, 0.4207, 0.9089], ["O", 0.1477, 0.1344, 0.9759], ["O", 0.4241, 0.2371, 0.837], ["O", 0.9301, 0.7652, 0.5656], ["Sn", 0.6197, 0.1557, 0.536], ["Al", 0.5386, 0.9358, 0.7749], ["O", 0.2338, 0.8929, 0.6035], ["O", 0.8062, 0.9956, 0.845], ["Al", 0.7455, 0.684, 0.7449], ["O", 0.6753, 0.2079, 0.8103], ["O", 0.1164, 0.1552, 0.7329], ["O", 0.1075, 0.5982, 0.4889], ["Sn", 0.6616, 0.4232, 0.5559], ["O", 0.2195, 0.3254, 0.6751], ["Sn", 0.3617, 0.2825, 0.5411], ["Sn", 0.8083, 0.3323, 0.6614], ["Sn", 0.0404, 0.0028, 0.7448], ["O", 0.3161, 0.5198, 0.7852], ["O", 0.3164, 0.9654, 0.8572], ["Sn", 0.3892, 0.8651, 0.9094], ["O", 0.7991, 0.1697, 0.6365], ["Sn", 0.1352, 0.251, 0.802], ["O", 0.7627, 0.9806, 0.9405], ["O", 0.5431, 0.8115, 0.808], ["Sn", 0.8, 0.8744, 0.5555], ["Sn", 0.0487, 0.7125, 0.8915], ["Al", 0.5759, 0.9381, 0.6063], ["O", 0.5815, 0.3379, 0.8917], ["Sn", 0.9778, 0.9518, 0.8455], ["O", 0.4462, 0.1255, 0.5201], ["Al", 0.3604, 0.6143, 0.6574], ["O", 0.5782, 0.5829, 0.9691], ["Sn", 0.7608, 0.9336, 0.6985], ["O", 0.7151, 0.5346, 0.7381], ["O", 0.6719, 0.0099, 0.5649], ["O", 0.1098, 0.388, 0.7516], ["O", 0.3228, 0.0848, 0.6839], ["O", 0.7828, 0.6112, 0.6436], ["O", 0.7519, 0.4325, 0.8294], ["O", 0.927, 0.9852, 0.5859], ["Al", 0.5211, 0.8071, 0.5196], ["O", 0.5333, 0.8455, 0.95], ["O", 0.214, 0.5562, 0.6735], ["O", 0.9165, 0.5424, 0.5251], ["O", 0.5334, 0.6606, 0.6613], ["O", 0.8882, 0.8591, 0.6593], ["O", 0.0332, 0.082, 0.4983], ["O", 0.4203, 0.4884, 0.9007], ["Sn", 0.925, 0.6784, 0.6673], ["Al", 0.1977, 0.1056, 0.9203], ["O", 0.6857, 0.9745, 0.7598], ["Sn", 0.2866, 0.0579, 0.6202], ["O", 0.1053, 0.8961, 0.6936], ["O", 0.2742, 0.2028, 0.5882], ["O", 0.3591, 0.7163, 0.8665], ["Al", 0.4418, 0.5685, 0.5592], ["O", 0.2645, 0.9607, 0.9438], ["Al", 0.6464, 0.9056, 0.9121], ["O", 0.472, 0.0567, 0.7991], ["O", 0.5121, 0.641, 0.7461], ["O", 0.8579, 0.8976, 0.4896], ["O", 0.2131, 0.2473, 0.5038], ["O", 0.3329, 0.2805, 0.7466], ["O", 0.6314, 0.9828, 0.6611], ["Sn", 0.957, 0.151, 0.6112], ["O", 0.6843, 0.7769, 0.8869], ["O", 0.0632, 0.6939, 0.9538], ["O", 0.6123, 0.1375, 0.9825], ["O", 0.9694, 0.867, 0.7855], ["O", 0.5647, 0.5866, 0.8323], ["O", 0.9323, 0.4999, 0.9036], ["O", 0.9847, 0.3089, 0.6438], ["Al", 0.9432, 0.4022, 0.5535], ["O", 0.5587, 0.5003, 0.5109], ["O", 0.0643, 0.7135, 0.6277], ["O", 0.63, 0.1072, 0.4717], ["O", 0.6788, 0.8113, 0.6027], ["Al", 0.6574, 0.5102, 0.7939], ["O", 0.5873, 0.5643, 0.5862], ["O", 0.1928, 0.9461, 0.7719], ["O", 0.9567, 0.9135, 0.9836], ["O", 0.8886, 0.7203, 0.7291], ["Sn", 0.5706, 0.4835, 0.7074], ["O", 0.7307, 0.2832, 0.5128], ["Sn", 0.4953, 0.2295, 0.7753], ["O", 0.3577, 0.7097, 0.9477], ["O", 0.8741, 0.0479, 0.726], ["O", 0.2292, 0.4888, 0.9501], ["Al", 0.968, 0.4353, 0.7336], ["O", 0.4612, 0.0343, 0.6261], ["O", 0.4169, 0.6926, 0.5246], ["Al", 0.8539, 0.3731, 0.9283], ["Al", 0.3108, 0.6001, 0.9092], ["Al", 0.325, 0.7819, 0.5716], ["Al", 0.9825, 0.7006, 0.7778], ["O", 0.1252, 0.8383, 0.8524], ["Al", 0.7001, 0.2996, 0.8575], ["Sn", 0.0509, 0.6481, 0.5519], ["O", 0.9692, 0.663, 0.8366], ["O", 0.9896, 0.3292, 0.9543], ["Sn", 0.0509, 0.8918, 0.6264], ["O", 0.4082, 0.4808, 0.6869], ["O", 0.5273, 0.9797, 0.8853], ["Sn", 0.7925, 0.0859, 0.7912], ["O", 0.0009, 0.2517, 0.5626], ["O", 0.9789, 0.1014, 0.8013], ["O", 0.116, 0.6797, 0.7502], ["O", 0.3972, 0.3473, 0.4761], ["O", 0.3549, 0.6509, 0.602], ["O", 0.0466, 0.3787, 0.8449], ["Sn", 0.4189, 0.6512, 0.8049], ["O", 0.7487, 0.6716, 0.8006], ["O", 0.8115, 0.3964, 0.5871], ["O", 0.4825, 0.8992, 0.4771], ["O", 0.6717, 0.7821, 0.711], ["O", 0.726, 0.4283, 0.9529], ["O", 0.3519, 0.4448, 0.561], ["O", 0.9839, 0.5132, 0.6829], ["O", 0.5583, 0.3987, 0.7674], ["O", 0.6471, 0.3929, 0.6606], ["O", 0.543, 0.1607, 0.7192], ["Sn", 0.9167, 0.494, 0.8366], ["Al", 0.6465, 0.7283, 0.8377], ["Sn", 0.3953, 0.3094, 0.8974], ["O", 0.5484, 0.2888, 0.5692], ["Al", 0.2449, 0.2004, 0.7079], ["O", 0.0412, 0.0468, 0.9018], ["O", 0.9348, 0.5355, 0.7744], ["O", 0.0635, 0.4868, 0.5841], ["Al", 0.49, 0.047, 0.6862], ["O", 0.1973, 0.7517, 0.5361], ["O", 0.9287, 0.8441, 0.8957], ["O", 0.3484, 0.7448, 0.6905]]}, "definitions": "The barrier for holes is the channel's valence edge less the insulator's, and that for electrons is the insulator's conduction edge less the channel's. By our own rule, the glass's valence edge passes over one filled level for every 20 anions, which in oxides usually puts it 0.2 to 0.7 eV under the highest, and with nitrogen can put it further. Its conduction edge passes over up to as many empty levels that are spread over fewer than ten atoms.", "notes_on_the_results": {"why_null": "Most of this design's stacks have no gap, so charge can cross their interfaces and pin the line-up. The mean barriers are left null, as are those of each stack with no gap."}, "run_times": ["r²SCAN and HSE06 on the channel's crystal in our DFT code (8 atoms): 41 s on 16 vCPUs (AMD EPYC).", "melt, quench and vibrations of the glass with PET-MAD, 6 runs (121 atoms): 2,527 to 3,013 s each on 4 vCPUs (AMD EPYC).", "r²SCAN relaxation of the glass in our DFT code, 6 runs (121 atoms): 102 to 208 s each on 16 vCPUs (AMD EPYC, Intel Xeon).", "levels of the glass in our DFT code, once with HSE06 and twice with dielectric-dependent PBE0, 6 runs (121 atoms): 276 to 430 s each on 16 vCPUs (AMD EPYC, Intel Xeon).", "melt and quench of the insulator on the channel with PET-MAD, 10 runs (243 atoms): 783 to 2,420 s each on 16 vCPUs (AMD EPYC, Intel Xeon).", "r²SCAN relaxation of the stack in our DFT code, 10 runs (243 atoms): 183 to 547 s each on 16 vCPUs (AMD EPYC, Intel Xeon)."]}